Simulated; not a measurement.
{"step": "a step that breaks Ga144–F286, O180–Al199, Al199–F286 and O287–H289 and forms O162–H289, Al199–O287 and Al271–F286, which the search gave in place of Ga–F + H₂O → Ga–OH + HF", "site": "a dangling bond on Ga, backed by three N", "place": "0.9 Å into the Al₀.₂₅Ga₀.₇₅N from interface 1, the Ga face, (0001), of Al₀.₂₅Ga₀.₇₅N under Al₂O₃", "stack": "Al₂O₃ on Al₀.₂₅Ga₀.₇₅N(0001)", "model": "The clean cell has 285 atoms and is 11.5 × 11.5 Å in the plane. It repeats 13 Å of Al₀.₂₅Ga₀.₇₅N and 11 Å of amorphous Al₂O₃, with no vacuum. The cell is a periodic stack of 13 Å of Al₀.₂₅Ga₀.₇₅N(0001), at GaN's r²SCAN lattice in the plane, and 11 Å of amorphous Al₂O₃, of about 3.2 g/cm³. The alloy's Al atoms lie at random, while its band edges are those of an ordered crystal. The channel's two faces have 12 N–Al, 10 Ga–O, 4 Al–O, 3 N–H and 1 Ga–H bonds. The film has just enough oxygen to close every shell. The learned potentials NEP89 and PET-MAD melted the film and cooled it over about 110 ps, with restraints that kept the faces' chosen bonds, the layers and a small dipole, and hindered its crystallising. It was chosen from several such quenches for a clean gap and a weak field in the channel, in r²SCAN, as Al₂O₃ on GaN(0001), whose elements were then changed. r²SCAN made and undid 24 defects in it, to let it settle, and relaxed its atoms and its period. A real interface has many local structures, and this is only one model. The disorder of so small a cell leaves a built-in field of about 0.6 V/nm in the film, in HSE06, which shifts its levels with depth. The Al₂O₃ has partly ordered, following the crystal, with its O in five planes, so it is no true glass, though its band edges are taken as the glass's.", "method": "Plane-wave PAW DFT in our DFT code, with waves that fade out about a cutoff of 510 eV and end at 561, the one k-point (¼, ¼, ¼) and 0.01 eV of Gaussian smearing. A model of springs sketched routes for this step, with its possible partners and the sides from which they meet. PET-MAD and another learned potential followed those, and proposed 8 routes. The meta-GGA r²SCAN took a single point at each one's top, and relaxed the ends of each, with all atoms free in a fixed lattice. It ran a climbing-image nudged elastic band of five inner images on 3 of them, and the one with about the lowest top is given, with a preference for the named bonds and for low ends. The screened hybrid HSE06 then relaxed that route's ends and band again. The values in the double range-separated hybrid HISS are single points on HSE06's structures. The values in r²SCAN+rVV10 and the GGA RPBE are single points on r²SCAN's structures. The periodic images of each stage's fitted dipole are removed by this study's own model of layered dielectrics. Every functional's start, top and end were solved with a search for lower electronic states. This is one step at one site of one model, and another mechanism can be lower. The energies have no vibrations, tunnelling or temperature.", "known_errors": "Against 10 measured activation energies of H₂'s reaction with dangling bonds and of the H's loss, with zero-point terms, HSE06 was 0.35 eV off on average (16% of their size). That missed our marks, but beat predicting no change between like cases. The others' mean misses were: HISS 0.36 eV (17%), r²SCAN 0.39 eV (18%). At the Si and Ge of a channel, its barriers counted from H₂ in the gas were on average 0.33 eV too low (21%), and its energies to free an H atom 0.48 eV too high (18%). Some of the measured barriers count from H₂ dissolved in the oxide, which could move that first error by 0.1 eV (6%) either way. Those are all in Si, SiGe, SiC or SiO₂, and no other material's, passivant's or step's energy was checked. In 162 cases drawn at random, a wider search from another seed found a top over 0.1 eV lower in r²SCAN for 11, by up to 1.05 eV (65% of its barrier). In 124 cases, VASP's r²SCAN barrier on the same structures differed by 0.01 eV on average (0.9%). A site alone was relaxed once from the clean stack's structure, with no search for lower forms. ", "notes": ["The path was begun for the named step, so a more direct one between these ends can be much lower.", "In HSE06 and r²SCAN the step between the relaxed ends differs from its name, as O162–H289 also forms and F286–H289 is parted at both ends.", "In r²SCAN another route's start, with the reactants placed otherwise, lies 0.42 eV under this one's, so the barrier from there is that much higher."], "conventions": "The reaction energy is the end's less the start's. Each is this route's own local minimum, with the reactants or the products side by side, and their lowest form can lie well under it. Atoms keep their numbers in the clean stack, but for added ones and the site's own H, which follow those, and z runs across the layers. Each near atom is given in one periodic image, so a bond may cross the cell's edge. An IAO charge is an atom's charge in our DFT code's intrinsic atomic orbitals.", "bonds_in_HSE06": {"broken": ["Ga144–F286", "O180–Al199", "Al199–F286", "O287–H289"], "formed": ["O162–H289", "Al199–O287", "Al271–F286"]}, "barrier_eV": {"HSE06": 0.85, "HISS": 0.8, "r²SCAN": 0.86, "r²SCAN+rVV10": 0.87, "RPBE": 0.9}, "reverse_barrier_eV": {"HSE06": 1.07, "HISS": 1.11, "r²SCAN": 1.04, "r²SCAN+rVV10": 1.02, "RPBE": 1.05}, "reaction_energy_eV": {"HSE06": -0.22, "HISS": -0.31, "r²SCAN": -0.17, "r²SCAN+rVV10": -0.16, "RPBE": -0.14}, "eV over the neutral passivated site alone and H₂O in the gas": {"start": {"HSE06": 0.7, "HISS": 0.68, "r²SCAN": 0.4, "r²SCAN+rVV10": 0.11, "RPBE": 1.3}, "top": {"HSE06": 1.55, "HISS": 1.48, "r²SCAN": 1.26, "r²SCAN+rVV10": 0.98, "RPBE": 2.2}, "end": {"HSE06": 0.47, "HISS": 0.37, "r²SCAN": 0.23, "r²SCAN+rVV10": -0.04, "RPBE": 1.15}}, "agreement_of_the_functionals": {"spread_of_the_barrier": "0.10 eV, or 12% of HSE06's barrier", "all_give_the_reaction_energy_one_sign": true}, "paths": {"HSE06": {"distance_along_it_angstrom": [0.0, 1.85, 3.47, 5.04, 6.83, 8.56, 10.13], "uncorrected_energy_eV": [0.0, 0.03, 0.43, 0.34, 0.35, 0.85, -0.22], "lengths_angstrom": {"Ga144–F286": [1.92, 2.01, 2.37, 3.03, 3.34, 3.4, 3.47], "Ga144–O287": [2.12, 2.02, 1.94, 1.93, 1.93, 1.86, 1.84], "O162–H289": [1.61, 3.34, 2.77, 3.18, 3.24, 2.33, 1.04], "O180–Al199": [2.16, 2.12, 2.47, 2.53, 2.6, 2.53, 2.57], "Al199–F286": [1.84, 1.87, 2.87, 2.91, 3.28, 3.66, 3.42], "Al199–O287": [3.64, 3.46, 3.31, 2.92, 2.25, 1.96, 1.91], "Al271–F286": [2.95, 2.97, 2.87, 1.85, 1.92, 2.65, 2.01], "F286–H289": [2.67, 1.98, 1.76, 1.3, 1.12, 0.93, 1.35], "O287–H289": [0.98, 0.98, 0.96, 1.03, 1.16, 1.87, 3.17]}}, "r²SCAN": {"distance_along_it_angstrom": [0.0, 1.84, 3.42, 5.05, 6.79, 8.52, 10.08], "uncorrected_energy_eV": [0.0, 0.03, 0.38, 0.36, 0.35, 0.87, -0.17], "lengths_angstrom": {"Ga144–F286": [1.93, 2.01, 2.36, 3.04, 3.34, 3.39, 3.46], "Ga144–O287": [2.11, 2.02, 1.94, 1.93, 1.94, 1.86, 1.84], "O162–H289": [1.63, 3.34, 2.76, 3.18, 3.26, 2.34, 1.05], "O180–Al199": [2.17, 2.14, 2.51, 2.57, 2.64, 2.57, 2.6], "Al199–F286": [1.86, 1.9, 2.87, 2.93, 3.28, 3.66, 3.43], "Al199–O287": [3.61, 3.46, 3.3, 2.86, 2.22, 1.95, 1.92], "Al271–F286": [2.94, 2.96, 2.86, 1.86, 1.92, 2.68, 2.05], "F286–H289": [2.65, 1.99, 1.77, 1.28, 1.14, 0.93, 1.33], "O287–H289": [0.99, 0.99, 0.96, 1.04, 1.15, 1.89, 3.18]}}}, "hydrogen's_vibrations_in_r²SCAN": {"moving_atoms_with_all_others_held": ["H289"], "harmonic_modes_per_cm": {"start": [833, 1237, 3131], "top": ["442i", 661, 3695], "end": [1186, 1295, 2232]}, "zero_point_energy_to_add_eV": {"barrier": {"H": -0.052, "D": -0.037}, "reverse_barrier": {"H": -0.022, "D": -0.016}, "reaction_energy": {"H": -0.03, "D": -0.021}}}, "rates": {"about": "Estimates as (kT/h) exp(−barrier/kT), with any zero-point term above, and with no entropy or tunnelling. They are for atoms that already lie as at that end, so the supply of a reactant isn't in them. A barrier under 0.15 eV has none, nor has a path with no top between its ends, or an end that is held or that lies over a dip. The isotope ratio is from the harmonic partition functions of the modes above. An error of 0.1 eV is a factor of 18 at 125 °C, and of 6 at 400 °C.", "forward at 125 °C": {"log10_per_second": {"HSE06": 2.8, "HISS": 3.5, "r²SCAN": 2.7, "r²SCAN+rVV10": 2.6, "RPBE": 2.2}, "spread_in_decades": 1.3, "rate_over_that_with_D_for_every_moving_H": 1.6}, "forward at 400 °C": {"log10_per_second": {"HSE06": 7.2, "HISS": 7.5, "r²SCAN": 7.1, "r²SCAN+rVV10": 7.0, "RPBE": 6.8}, "spread_in_decades": 0.7, "rate_over_that_with_D_for_every_moving_H": 1.4}, "reverse at 125 °C": {"log10_per_second": {"HSE06": -0.3, "HISS": -0.9, "r²SCAN": 0.0, "r²SCAN+rVV10": 0.3, "RPBE": -0.1}, "spread_in_decades": 1.2, "rate_over_that_with_D_for_every_moving_H": 1.2}, "reverse at 400 °C": {"log10_per_second": {"HSE06": 5.3, "HISS": 5.0, "r²SCAN": 5.5, "r²SCAN+rVV10": 5.7, "RPBE": 5.5}, "spread_in_decades": 0.7, "rate_over_that_with_D_for_every_moving_H": 1.2}}, "electrons_in_HSE06": {"gap of Al₀.₂₅Ga₀.₇₅N, eV": 3.71, "start": {"iao_charges": {"F286": -0.48, "O287": -0.68, "H288": 0.37, "H289": 0.38, "Ga144": 0.98}}, "top": {"iao_charges": {"F286": -0.4, "O287": -0.72, "H288": 0.39, "H289": 0.46, "Ga144": 0.92}}, "end": {"iao_charges": {"F286": -0.51, "O287": -0.75, "H288": 0.39, "H289": 0.4, "Ga144": 0.93}}}, "ends_in_HSE06": {"start": [{"atom": "F286", "bonds_angstrom": {"Al199": 1.844, "Ga144": 1.925}, "bond_angles_degrees": [137.1]}, {"atom": "O287", "bonds_angstrom": {"H289": 0.983, "H288": 0.992, "Ga144": 2.118}, "bond_angles_degrees": [109.2, 115.4, 124.1]}, {"atom": "H288", "bonds_angstrom": {"O287": 0.992}}, {"atom": "H289", "bonds_angstrom": {"O287": 0.983}}, {"atom": "Ga144", "bonds_angstrom": {"F286": 1.925, "N126": 1.943, "N135": 1.961, "N130": 2.016, "O287": 2.118}}], "end": [{"atom": "F286", "bonds_angstrom": {"Al271": 2.011}}, {"atom": "O287", "bonds_angstrom": {"H288": 0.975, "Ga144": 1.838, "Al199": 1.915}, "bond_angles_degrees": [106.3, 110.4, 134.9]}, {"atom": "H288", "bonds_angstrom": {"O287": 0.975}}, {"atom": "H289", "bonds_angstrom": {"O162": 1.035}}, {"atom": "Ga144", "bonds_angstrom": {"O287": 1.838, "N130": 1.932, "N135": 1.939, "N126": 1.953}, "bond_angles_degrees": [92.2, 100.4, 114.1, 114.5, 115.3, 117.6]}]}, "near_atoms_in_HSE06_angstrom": {"start": {"H289": [-0.22, -0.79, -0.23], "F286": [0.36, 1.79, -0.6], "H288": [1.33, -1.22, -0.23], "O287": [0.69, -0.49, -0.45], "O162": [-1.67, -1.43, -0.47], "O171": [-1.77, 0.47, 1.62], "Al271": [-0.26, 1.16, 2.22], "O272": [1.4, 1.42, 1.55], "Ga144": [0.85, 0.76, -2.15], "N126": [-0.95, 0.31, -2.74], "Al147": [-1.37, -1.46, -2.24], "Al228": [-2.85, -0.59, 0.69], "Al199": [1.19, 2.97, 0.55], "O165": [2.18, -2.46, -0.39], "O232": [0.05, -2.79, 1.55], "O256": [0.35, -0.39, 3.23], "Al204": [1.1, -1.84, 2.66], "O176": [2.56, -1.18, 1.91], "Al200": [-1.64, -3.06, 0.5], "O160": [-0.12, 4.04, -0.38], "O180": [-0.59, 2.99, 1.78], "N135": [2.28, -0.46, -2.73], "Ga150": [1.82, -2.27, -2.25], "Al186": [2.84, 0.55, 2.1], "O278": [-2.71, -2.05, 1.68], "Al279": [-1.69, 3.6, 0.41], "Al211": [1.23, -3.75, 0.36], "N130": [1.37, 2.58, -2.83], "Al275": [3.68, -2.21, 0.78], "O163": [2.99, 3.09, -0.33], "Ga145": [0.01, 3.89, -2.22], "Al148": [3.06, 3.05, -2.13]}, "top, those over 0.1 Å from the start": {"H289": [0.0, 0.0, 0.0], "F286": [0.35, -0.67, 0.54], "H288": [1.73, 0.54, -0.21], "O287": [1.24, 1.25, -0.64], "Al271": [-0.31, 1.18, 2.33], "O272": [1.39, 1.45, 1.74], "Ga144": [0.93, 0.87, -2.43], "Al199": [1.4, 2.83, 0.5], "O160": [-0.06, 3.52, -0.44], "O180": [-0.71, 2.98, 1.9], "Al186": [2.82, 0.5, 2.26], "Al279": [-1.68, 3.49, 0.43], "N130": [1.4, 2.67, -2.93], "O163": [3.09, 3.14, -0.34]}, "end, those over 0.1 Å from the start": {"H289": [-0.81, -0.93, 0.05], "F286": [0.14, -0.34, 0.8], "H288": [1.13, 0.51, -0.02], "O287": [1.41, 1.24, -0.6], "O171": [-1.95, 0.52, 1.74], "Al271": [-0.29, 1.03, 2.21], "O272": [1.42, 1.51, 1.8], "Ga144": [0.95, 0.88, -2.35], "Al228": [-3.03, -0.54, 0.81], "Al199": [1.44, 2.81, 0.49], "O165": [2.09, -2.39, -0.37], "O232": [-0.02, -2.86, 1.57], "O256": [0.33, -0.44, 3.34], "Al200": [-1.67, -3.14, 0.56], "O160": [-0.05, 3.52, -0.45], "O180": [-0.73, 2.94, 1.87], "Al186": [2.81, 0.52, 2.25], "Al279": [-1.67, 3.47, 0.42], "N130": [1.42, 2.67, -2.92], "O163": [3.11, 3.2, -0.35]}}, "other_routes_in_r²SCAN": ["Its top lies 0.18 eV over the given one's, and in it O287–H289 doesn't change as named.", "Its top lies 0.22 eV over the given one's, and in it O163–H288 also breaks and O287–H289 doesn't change as named.", "Its start relaxed to quite another structure."], "run_times": ["r²SCAN relaxation in our DFT code (285 atoms): 55 s on 16 vCPUs (AMD EPYC).", "r²SCAN single point with a search for lower states in our DFT code, 5 runs (285 to 288 atoms): 111 to 477 s each on 16 vCPUs (AMD EPYC, AMD EPYC 9755, Intel Xeon).", "sketches of the reaction's routes from a model of springs: 5 s on 2 vCPUs (AMD EPYC).", "searches for saddles and their ends with a learned potential, and not DFT (288 atoms): 85 s on one shared H100.", "r²SCAN single point in our DFT code, 8 runs (288 atoms): 46 to 94 s each on 16 vCPUs (AMD EPYC, Intel Xeon).", "r²SCAN relaxation of a reaction's end in our DFT code, 17 runs (285 to 288 atoms): 69 to 360 s each on 16 vCPUs (AMD EPYC, AMD EPYC 9755, Intel Xeon, Intel Xeon 6975P-C).", "search of the reaction's routes with the learned potential PET-MAD (288 atoms): 1,232 s on 16 vCPUs (AMD EPYC).", "r²SCAN elastic band in our DFT code, 3 runs (288 atoms): 699 to 904 s each on 16 vCPUs (AMD EPYC).", "HSE06 relaxation in our DFT code (285 atoms): 322 s on 16 vCPUs (AMD EPYC).", "HSE06 single point with a search for lower states in our DFT code, 2 runs (285 atoms): 36 s each on one H200.", "HSE06 relaxation of a reaction's end in our DFT code, 2 runs (288 atoms): 292 to 298 s each on 16 vCPUs (AMD EPYC, Intel Xeon).", "HSE06 elastic band in our DFT code (288 atoms): 2,580 s on 32 vCPUs (AMD EPYC).", "HSE06 single point with a search for lower states in our DFT code, 3 runs (288 atoms): 736 to 2,012 s each on 32 vCPUs (AMD EPYC, Intel Xeon).", "HSE06 relaxation of a reaction's end in our DFT code (285 atoms): 17 s on one H200.", "HISS single point with a search for lower states in our DFT code, 3 runs (288 atoms): 674 to 910 s each on 32 vCPUs (AMD EPYC, Intel Xeon).", "HISS single point with a search for lower states in our DFT code, 2 runs (285 atoms): 54 to 59 s each on one H200.", "RPBE single point with a search for lower states in our DFT code, 5 runs (285 to 288 atoms): 128 to 548 s each on 16 vCPUs (AMD EPYC, AMD EPYC 9755, Intel Xeon).", "r²SCAN+rVV10 single point with a search for lower states in our DFT code, 5 runs (285 to 288 atoms): 157 to 480 s each on 16 vCPUs (AMD EPYC, Intel Xeon, Intel Xeon 6975P-C).", "r²SCAN displacements of hydrogen in our DFT code, 3 runs (288 atoms): 222 to 388 s each on 16 vCPUs (AMD EPYC, Intel Xeon)."]}